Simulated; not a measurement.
{"formula": "V2O5", "space_group": "Pnma", "property": "band gap", "method": {"name": "HSE06, without phonons or spin–orbit coupling, but for the values that name the coupling", "program": "dft"}, "notes": ["HSE06's band edges were sought on its k-mesh, at points where the ground state's bands lie at or near their edges, and where its own levels pointed to a narrower gap. So a place that symmetry doesn't fix is usually taken from those bands, and is only rough.", "Coordinates of k are in the reciprocal axes of the conventional cell.", "The remaining notes are on the crystal's structure and ground state.", "A crystal with this formula and space group has been made, but this one began from another, predicted structure, and needn't have the same arrangement of atoms."], "caution": "The crystal's structure or ground state is in some doubt; see the notes after the results.", "structure": {"cell": {"a": 9.038, "b": 5.846, "c": 7.62}, "sites": [["V", "4c", 0.079, 0.25, 0.1822], ["V", "4c", 0.3211, 0.25, 0.8452], ["O", "4c", 0.192, 0.25, 0.7076], ["O", "4c", 0.2435, 0.25, 1.0592], ["O", "4c", 0.4378, 0.25, 0.4423], ["O", "8d", 0.0757, 0.4958, 0.316]], "relaxed_in": "r²SCAN+rVV10", "starting_structure": "a calculated one from the Materials Project"}, "values": {"band_gap_eV": 4.06, "gap_type": "indirect", "valence_top_at": "Γ", "conduction_bottom_at": "near k = (0, 0.39, 0)", "least_direct_gap_eV": 4.27, "least_direct_gap_at": "near k = (0, 0.25, 0)", "band_gap_with_spin_orbit_eV": 4.06}, "measured": ["Measured on V2O5 (Pmmn): band gap 2.1 eV.", "Measured on V2O5 (Pmmn): optical gap 2.31 eV (powder, diffuse reflectance).", "Measured on V2O5 (Pmmn): smallest direct gap 2.3 eV (powder, diffuse reflectance)."], "ground_state": {"method": "r²SCAN+rVV10", "program": "dft", "energy_above_hull_meV_per_atom": 55, "band_gap_eV": 2.9, "magnetic_order": "none"}, "notes_on_the_results": {"notes": ["Spin–orbit coupling doesn't change the gap in r²SCAN on this structure, and so is taken not to change HSE06's.", "The remaining notes are on the crystal's structure and ground state.", "The crystal's relaxation moved far from the starting structure.", "The crystal lies 55 meV per atom above another structure of this formula, one from our own calculations in space group P4/n.", "Another structure of this formula, a measured one (COD 2020756) in space group Pmmn, lies 42 meV per atom below the crystal."], "on_the_method": {"known_error": "In our tests on 35 oxides of early transition metals to which it gave over 4 eV, HSE06's gap was always wider than the measured one, mostly an edge of absorption, by 1.0 eV on average."}}, "run_times": {"this_property": ["HSE06 single point with band energies (28 atoms, 36 k-points, bands at 7 k-points): 38 s on 16 vCPUs (AMD EPYC).", "r²SCAN single point (28 atoms, 24 k-points): 10 s on 4 vCPUs (AMD EPYC).", "r²SCAN single point (28 atoms, 96 k-points): 10 s on 16 vCPUs (AMD EPYC).", "r²SCAN single point with band energies, 3 runs (28 atoms, 24 k-points): from 8 s (bands at 30 k-points) to 10 s (bands at 22 k-points) on 16 vCPUs (AMD EPYC), summing to 28 s.", "r²SCAN+SOC single point with band energies (28 atoms, 24 k-points, with a search for the band edges over many further k-points): 18 s on 16 vCPUs (AMD EPYC).", "Together these used 26 vCPU-minutes.", "Of these, the runs added for a study of the band edges with spin–orbit coupling (methods run: r²SCAN, r²SCAN+SOC) used 16 vCPU-minutes.", "A calculation may also rest on runs that weren't added for it."]}}